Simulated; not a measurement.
{"formula": "Cs2PdSb2", "space_group": "Cmcm", "property": "phonon spectrum", "method": {"name": "harmonic phonons by finite displacements in r²SCAN+rVV10", "program": "The DFT code for the forces and phonopy 4.13 for the interpolation, with our own scripts for the force constants and sums", "known_error": "In our tests of r²SCAN on insulators without moments, the highest optical frequency at Γ, without any longitudinal shift, was typically 1.3% from the measured one (91 crystals) and the entropy at 298 K 1.2% (62), with nine in ten within about 6 and 4%, but one soft polar mode was 30% too low."}, "notes": ["The force constants are from frozen waves at 6 distinct wavevectors, on a superlattice that is at least 13 Å across.", "The LO–TO splitting is from Born charges and ε∞ found by perturbation theory with r²SCAN.", "The optical frequencies at Γ are without the shift of the longitudinal modes.", "The sums over the modes are given whether or not the crystal survives to each temperature, and leave out anharmonicity and thermal expansion.", "An instability between the calculated wavevectors could be missed, as could a weak one to a uniform strain.", "The Debye temperature is that of a Debye spectrum with the same mean frequency, and can lie far from the usual one, which rests on the sound waves.", "The dispersion's lines are in the reciprocal axes of the conventional cell, and run from Γ up to the wave that doubles the primitive cell. A point with * is interpolated, which is least sure for the lowest branches, and can make a real mode imaginary. At ζ = 0 the longitudinal modes have their shift for that direction.", "Wavevectors q are in the reciprocal axes of the conventional cell. After ≡ comes the shortest equivalent one.", "The values leave out spin–orbit coupling.", "The remaining notes are on the crystal's structure and ground state.", "Without spin–orbit coupling, a narrow gap in r²SCAN+rVV10 of a compound of Sb, Te, Hg or Tl can be too wide as well as too narrow."], "values": {"has_imaginary_modes": false, "highest_frequency_cm-1": 228, "optical_frequencies_at_gamma_cm-1": [35, 36, 39, 39, 42, 44, 47, 48, 56, 60, 64, 68, 68, 68, 69, 77, 88, 98, 107, 117, 125, 128, 129, 150, 203, 204, 226], "highest_longitudinal_frequency_at_gamma_cm-1": 228, "frequencies_at_zone_boundary_cm-1": {"q = (1, 0, 0) ≡ (0, 1, 0)": [11, 20, 27, 29, 32, 37, 40, 41, 44, 49, 55, 57, 61, 64, 66, 66, 70, 71, 78, 87, 101, 107, 117, 125, 128, 130, 152, 203, 204, 228], "q = (1, 0, 1/2) ≡ (0, 1, 1/2)": [15, 15, 27, 27, 36, 36, 40, 40, 49, 49, 50, 50, 57, 57, 67, 67, 71, 71, 83, 83, 107, 107, 118, 118, 129, 129, 170, 170, 223, 223], "q = (1/2, 1/2, 0)": [20, 21, 22, 33, 34, 36, 41, 47, 51, 51, 53, 55, 58, 62, 65, 68, 69, 71, 77, 87, 98, 108, 117, 126, 129, 134, 152, 203, 205, 226], "q = (1/2, 1/2, 1/2)": [22, 22, 30, 30, 37, 37, 40, 40, 50, 50, 54, 54, 57, 57, 62, 62, 70, 70, 83, 83, 108, 108, 118, 118, 132, 132, 171, 171, 223, 223], "q = (0, 0, 1/2)": [24, 24, 31, 31, 37, 37, 38, 38, 50, 50, 51, 51, 54, 54, 65, 65, 69, 69, 83, 83, 109, 109, 117, 117, 131, 131, 170, 170, 223, 223]}, "dispersion_cm-1": {"(ζ, 0, 0)": {"ζ = 0": [0, 0, 0, 35, 39, 39, 41, 42, 44, 47, 48, 60, 61, 64, 68, 68, 69, 72, 77, 88, 98, 107, 117, 125, 127, 134, 150, 203, 204, 226], "ζ = 1/2*": [18, 21, 30, 32, 34, 36, 37, 45, 50, 51, 55, 56, 59, 61, 65, 68, 69, 74, 77, 86, 98, 108, 117, 125, 129, 134, 152, 203, 205, 226], "ζ = 1": [11, 20, 27, 29, 32, 37, 40, 41, 44, 49, 55, 57, 61, 64, 66, 66, 70, 71, 78, 87, 101, 107, 117, 125, 128, 130, 152, 203, 204, 228]}, "(0, ζ, 0)": {"ζ = 0": [0, 0, 0, 35, 36, 39, 39, 42, 44, 47, 50, 56, 60, 64, 68, 68, 69, 73, 77, 94, 98, 107, 117, 125, 127, 129, 152, 203, 204, 228], "ζ = 1/2*": [14, 16, 21, 23, 35, 39, 40, 45, 45, 48, 50, 57, 58, 63, 65, 68, 70, 77, 78, 88, 101, 107, 117, 125, 128, 130, 152, 203, 204, 228], "ζ = 1": [11, 20, 27, 29, 32, 37, 40, 41, 44, 49, 55, 57, 61, 64, 66, 66, 70, 71, 78, 87, 101, 107, 117, 125, 128, 130, 152, 203, 204, 228]}, "(0, 0, ζ)": {"ζ = 0": [0, 0, 0, 35, 36, 39, 39, 44, 44, 47, 48, 56, 60, 68, 68, 68, 68, 69, 81, 88, 98, 107, 117, 125, 127, 129, 150, 203, 204, 226], "ζ = 1/4*": [13, 19, 30, 31, 34, 34, 40, 41, 44, 48, 49, 54, 56, 60, 67, 68, 70, 71, 79, 87, 103, 111, 114, 122, 130, 130, 156, 187, 216, 226], "ζ = 1/2": [24, 24, 31, 31, 37, 37, 38, 38, 50, 50, 51, 51, 54, 54, 65, 65, 69, 69, 83, 83, 109, 109, 117, 117, 131, 131, 170, 170, 223, 223]}}, "density_of_states": {"bin_width_cm-1": 20, "percent_of_modes": [3, 20, 21, 18, 5, 10, 9, 2, 2, 2, 3, 4]}, "mean_frequency_cm-1": 84, "mean_frequency_by_element_cm-1": {"Cs": 53, "Pd": 106, "Sb": 103}, "debye_temperature_of_the_mean_frequency_K": 160, "widest_gap_cm-1": 15, "branch_groups": [{"branches": 26, "range_cm-1": [0, 135], "kinetic_energy_percent": {"Cs": 46, "Sb": 37, "Pd": 17}}, {"branches": 4, "range_cm-1": [150, 228], "kinetic_energy_percent": {"Sb": 60, "Pd": 40}}], "zero_point_energy_meV_per_atom": 15.5, "vibrational_free_energy_meV_per_atom": {"50 K": 12, "100 K": 1, "200 K": -36, "298 K": -86, "600 K": -282, "1000 K": -602}, "vibrational_entropy_J_per_K_mol_atoms": {"50 K": 14.3, "100 K": 27.5, "200 K": 43.4, "298 K": 53.1, "600 K": 70.4, "1000 K": 83.1}, "isochoric_heat_capacity_J_per_K_mol_atoms": {"50 K": 16.3, "100 K": 21.5, "200 K": 23.9, "298 K": 24.5, "600 K": 24.8, "1000 K": 24.9}, "isochoric_specific_heat_at_298_K_J_per_g_K": 0.199, "mean_on_site_force_constant_N_per_m": {"Cs": 25, "Pd": 98, "Sb": 101}, "rms_displacement_along_one_axis_at_298_K_Å": {"Cs": 0.184, "Pd": 0.174, "Sb": 0.165}, "rms_displacement_along_one_axis_at_0_K_Å": {"Cs": 0.053, "Pd": 0.05, "Sb": 0.047}, "rms_displacement_by_axis_at_298_K_Å": {"Cs": {"a": 0.187, "b": 0.188, "c": 0.176}, "Pd": {"a": 0.229, "b": 0.136, "c": 0.142}, "Sb": {"a": 0.15, "b": 0.185, "c": 0.157}}}, "structure": {"cell": {"a": 7.532, "b": 15.06, "c": 6.772}, "sites": [["Cs", "4c", 0, 0.1988, 0.25], ["Cs", "4c", 0, 0.6036, 0.25], ["Pd", "4a", 0, 0, 0], ["Sb", "8g", 0.1851, 0.8992, 0.25]], "relaxed_in": "r²SCAN+rVV10", "starting_structure": "a calculated one from the Materials Project"}, "ground_state": {"method": "r²SCAN+rVV10", "program": "dft", "energy_above_hull_meV_per_atom": 0, "magnetic_order": "none"}, "notes_on_the_results": {"notes": ["The zone's boundary is listed only where a wave doubles the cell. The softest mode there has 56% of its kinetic energy on Cs, 29% on Sb and 15% on Pd. Cs moves furthest."]}, "run_times": {"this_property": ["r²SCAN+rVV10 single point (10 atoms, 64 k-points): 18 s on 4 vCPUs (AMD EPYC).", "r²SCAN+rVV10 single point, 47 runs: from 11 s (10 atoms, 64 k-points) to 37 s (20 atoms, 32 k-points) on 16 vCPUs, summing to 17 min.", "r²SCAN DFPT permittivity and Born charges with their ground state (10 atoms, 72 k-points, 7×7×7 k-mesh for the density and further k-points of its own for the field's response): 90 s on 16 vCPUs (AMD EPYC).", "phonopy, phonon spectrum and thermal properties from given force constants (10 atoms): 2 s on 4 vCPUs (AMD EPYC).", "phonopy, phonon density of states from given force constants (10 atoms): 2 s on 4 vCPUs (AMD EPYC).", "phonopy, phonon dispersion from given force constants (10 atoms): 2 s on 4 vCPUs (AMD EPYC).", "Together these used 5.0 vCPU-hours."]}}